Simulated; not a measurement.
{"formula": "C5H11Cl3GaN", "space_group": "P-1", "property": "spin–orbit splittings at the band edges", "method": {"name": "r²SCAN with spin–orbit coupling", "program": "dft", "known_error": "In our tests on 11 semiconductors with no atom heavier than tellurium, r²SCAN's split-off energies were typically 5% under the measured ones (in Carrier and Wei, arXiv:cond-mat/0403409), while its gaps are usually too narrow, and its spin splittings have had only one test against measurement (Sakano et al., arXiv:1205.3005)."}, "notes": ["The bands, and so the gap, were made self-consistent with spin–orbit coupling, with no atom moved.", "The crystal has an inversion, which with time reversal keeps every level twofold, so no band's spins are split.", "Coordinates of k are in the reciprocal axes of the conventional cell.", "The remaining notes are on the crystal's structure and ground state.", "In a crystal of molecules, the gap in r²SCAN+rVV10 was typically 35 to 45% narrower than by G₀W₀ in our tests."], "values": {"r²SCAN_gap_without_the_coupling_eV": 5.73, "r²SCAN_gap_with_the_coupling_eV": 5.72, "valence_top_at": "near k = (−0.33, 0.29, 0.04)", "conduction_bottom_at": "Γ", "valence_spin_splitting_meV": 0, "valence_spin_splitting_coefficient_α_eV_Å": 0, "conduction_spin_splitting_meV": 0, "conduction_spin_splitting_coefficient_α_eV_Å": 0}, "structure": {"cell": {"a": 6.586, "b": 8.234, "c": 9.187, "alpha": 83.26, "beta": 82.33, "gamma": 80.23}, "sites": [["N", "2i", 0.1805, 0.39, 0.297], ["H", "2i", 0.0774, 0.6489, 0.7983], ["H", "2i", 0.0749, 0.0763, 0.313], ["H", "2i", 0.1177, 0.3467, 0.3994], ["H", "2i", 0.0819, 0.0731, 0.1208], ["H", "2i", 0.1509, 0.3618, 0.0775], ["H", "2i", 0.3588, 0.8747, 0.7055], ["H", "2i", 0.4167, 0.1083, 0.4189], ["H", "2i", 0.4214, 0.939, 0.2127], ["H", "2i", 0.4638, 0.4011, 0.3737], ["H", "2i", 0.475, 0.3948, 0.1806], ["H", "2i", 0.4499, 0.1106, 0.0829], ["Ga", "2i", 0.0971, 0.6336, 0.2741], ["C", "2i", 0.09, 0.3112, 0.187], ["C", "2i", 0.147, 0.1242, 0.2056], ["C", "2i", 0.3816, 0.0731, 0.1946], ["C", "2i", 0.4112, 0.3422, 0.2883], ["C", "2i", 0.4718, 0.1551, 0.3063], ["Cl", "2i", 0.2065, 0.7289, 0.4556], ["Cl", "2i", 0.2383, 0.315, 0.706], ["Cl", "2i", 0.2466, 0.7127, 0.0602]], "relaxed_in": "r²SCAN+rVV10", "starting_structure": "a measured one from the Crystallography Open Database"}, "ground_state": {"method": "r²SCAN+rVV10", "program": "dft", "energy_above_hull_meV_per_atom": 58, "magnetic_order": "none"}, "notes_on_the_results": {"notes": ["Without the coupling, neither edge is a threefold level that lies clear of the other bands, so no split-off energy is given."]}, "run_times": {"this_property": ["r²SCAN single point, 2 runs (42 atoms): 7 s (24 k-points) and 13 s (84 k-points) on 16 vCPUs (AMD EPYC).", "r²SCAN single point with band energies, 3 runs (42 atoms, 24 k-points): from 10 s (bands at 22 k-points) to 24 s (bands at 107 k-points) on 16 vCPUs (AMD EPYC), summing to 44 s.", "r²SCAN+SOC single point with band energies (42 atoms, 24 k-points, with a search for the band edges over many further k-points): 23 s on 16 vCPUs (AMD EPYC).", "Together these used 23 vCPU-minutes."]}}